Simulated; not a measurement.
{"material": "amorphous SiO₂/largely crystalline HfO₂ with an oxide layer of Tb", "family": "dipole layers between amorphous silica and largely crystalline hafnia", "design": {"dopant": "Tb", "codopant": null, "share": 50}, "added_cations_1e14_per_cm2": {"Tb": 7.26}, "method": "Learned potentials made this structure. NEP89 quenched the two films, and PET-MAD relaxed them, and then, with every mass set to 25 u, melted the middle of the stack at 5000 K, held it at 3200 K for 4.5 ps, cooled it to 1400 K in 9 ps and then to 100 K, and relaxed it. r²SCAN in our DFT code at 500 eV (PAW, Γ point, dipole correction) then relaxed it for up to 12 steps, towards 0.12 eV/Å. Atoms tagged 0 stayed where the potentials put them, and those tagged 2 moved as one body. The undoped stacks' and crystalline oxides' values were calculated beforehand in our DFT code, with the same PAW files. A threshold shift is the vacuum step of a blank, which is the same stack with a layer of HfO₂, less this stack's. The learned potential is poor for open 4f shells, so it melted Y in place of Tb, and only the DFT relaxation tells the two apart. There Tb is trivalent, with its 4f electrons held in the core, so their levels are left out of the gap.", "check_against_measurements": "This method missed its check: for six elements, differences between mean shifts were 0.32 V off, where 0.25 was allowed and predicting no change gives 0.44. That supports a large change's direction, and not its size. The other quantities are unchecked. No measured shift was compared for Tb.", "limits": "There is no silicon channel, gate metal or fixed charge, and the layer was put at the interface by hand. The potentials have no explicit long-range electrostatics. PET-MAD's energies favour large dipoles more than r²SCAN's do, so it probably exaggerates differences between layers. The slab's free faces can set its gap. The melt's height is fixed by an assumed volume for each oxide, which the added thickness mostly repeats.", "note": "This is one small glass. Its step scatters from glass to glass by 0.6 to 1.2 V, depending on the layer, so only the mean of many is a prediction. A state's shares are as our DFT code divides it among the atoms, and another division would give other shares.", "caution": "Some of these results are doubtful; see the notes after them.", "zero_of_the_shifts": "The blank only adds HfO₂ to HfO₂, which should shift nothing, yet its vacuum step lies 0.26 ± 0.05 V from that of the stack with no layer, for an unknown cause. So the zero of these shifts is unsure by about that much, and those from the blank were mostly more negative than the measured ones.", "threshold_shift_of_all_cells_V": {"mean": -0.387, "standard_error": 0.08, "cells": 128, "mean_from_the_stack_with_no_layer": -0.123}, "r2SCAN": {"vacuum_step_hafnia_less_silica_eV": -1.046, "slab_gap_eV": 4.246, "highest_filled_state_shares": {"Si": 0.02, "O": 0.94, "Hf": 0.01, "Tb": 0.03}, "lowest_empty_state_shares": {"Si": 0.0, "O": 0.4, "Hf": 0.6, "Tb": 0.0}, "threshold_shift_V": -0.737, "largest_force_left_eV_per_angstrom": 0.613, "dopants": {"Tb": {"effective_coordination_number": 5.51, "oxygen_bond_angstrom": 2.296, "share_of_its_oxygens_on_Si": 0.45, "share_of_its_oxygens_on_Hf": 0.59}}, "Si_O_Si_bridges": 43, "oxygens_on_one_Si": 11, "O_O_bonds": 0}, "structure_from_the_learned_potentials": {"cell_angstrom": [10.5, 10.5, 29.0], "elements": "Si Si Si O O Si O Si O O O O O Si O Si O Si O O O Si O O Si O O O O O Si Si Si O Si Si O Si O O O O Si O Si O O O O O Si Si O O O Si Si O O O Si O O Si O O O O O O O O O O Hf O Hf Hf Hf O O Hf O O O O O O Hf Hf O Hf Hf O O Hf Hf O O Hf Hf Hf O O O Hf O Hf O Hf Hf O O O O O Hf O O Hf O O O O O O O O O O Hf O O O O O Hf O O Hf O O O Hf O O O O O O Tb O Tb O Tb O Tb O O Tb Tb Tb Tb O", "tags": "01111111100001010101110111110010001100111110011111000000000100001001011121112222112112211221212212122121211122121112112211112121121122212122222111111111111111111111", "positions_angstrom": [[6.223, 4.49, 6.459], [5.722, 4.454, 9.4], [8.141, 2.804, 10.372], [3.01, 2.505, 12.113], [9.165, 9.223, 12.35], [2.57, 5.357, 9.817], [1.255, 4.701, 9.131], [10.122, 7.787, 12.345], [0.112, 7.558, 10.802], [4.187, 0.811, 5.808], [7.568, 8.087, 5.91], [6.368, 3.982, 7.987], [7.666, 4.291, 5.711], [4.12, 7.854, 15.007], [9.73, 7.758, 7.391], [4.083, 1.267, 11.915], [4.166, 2.169, 8.002], [2.711, 5.139, 15.399], [9.373, 4.705, 7.645], [8.241, 2.567, 11.949], [5.406, 1.699, 12.76], [2.403, 9.285, 12.904], [4.89, 8.663, 6.263], [0.887, 8.29, 13.264], [7.562, 9.232, 11.895], [6.444, 5.798, 9.91], [7.314, 7.818, 11.076], [7.108, 10.334, 10.782], [3.679, 10.112, 8.102], [10.27, 10.38, 7.119], [7.484, 0.157, 9.23], [9.988, 9.17, 8.132], [6.169, 7.696, 6.719], [6.127, 0.39, 8.284], [6.2, 7.408, 9.882], [3.191, 4.08, 12.474], [9.416, 6.224, 5.361], [9.2, 7.764, 5.856], [9.438, 3.676, 9.935], [4.766, 4.456, 12.455], [1.779, 10.27, 14.123], [2.148, 9.112, 11.24], [1.462, 8.192, 10.092], [8.571, 9.499, 8.81], [10.389, 3.931, 8.658], [4.848, 7.679, 10.658], [8.219, 1.593, 9.302], [6.517, 3.37, 10.401], [2.399, 6.955, 9.571], [6.735, 9.371, 13.262], [9.216, 4.729, 6.015], [3.746, 9.859, 6.482], [6.428, 7.874, 8.342], [5.076, 3.48, 5.853], [2.205, 9.547, 5.941], [0.645, 10.102, 5.785], [0.906, 2.618, 6.116], [0.977, 9.071, 8.753], [0.717, 1.18, 5.313], [4.084, 4.738, 9.39], [3.995, 2.358, 6.382], [5.842, 6.102, 6.42], [2.51, 2.918, 5.99], [4.596, 0.791, 8.765], [4.382, 1.034, 10.332], [0.59, 2.769, 7.736], [10.373, 3.712, 5.439], [3.538, 8.129, 13.472], [10.183, 8.895, 5.09], [5.515, 7.082, 14.728], [4.401, 1.494, 16.08], [2.565, 4.527, 13.902], [9.741, 4.582, 22.088], [1.257, 4.91, 16.1], [7.982, 4.783, 18.164], [9.744, 3.419, 18.033], [0.992, 0.447, 22.381], [6.241, 8.356, 23.478], [2.737, 3.109, 23.48], [6.241, 9.83, 22.088], [6.644, 3.248, 17.706], [9.693, 2.192, 19.778], [6.241, 1.857, 21.895], [0.936, 0.641, 20.257], [2.397, 5.922, 18.115], [4.489, 1.812, 23.853], [0.991, 1.818, 23.853], [4.072, 4.54, 16.008], [6.307, 2.126, 19.765], [9.741, 3.111, 23.48], [2.742, 9.832, 22.094], [9.9, 7.112, 19.792], [6.238, 3.108, 23.479], [9.709, 0.864, 18.2], [0.991, 7.066, 23.853], [9.744, 8.36, 23.482], [6.659, 3.355, 12.892], [2.741, 1.86, 21.894], [4.447, 0.667, 20.247], [4.491, 0.446, 22.379], [4.489, 5.694, 22.373], [7.928, 10.191, 18.185], [6.244, 7.106, 21.891], [6.41, 5.986, 18.067], [7.987, 1.813, 23.851], [0.692, 9.934, 18.613], [9.385, 8.833, 18.849], [2.761, 1.866, 19.677], [7.992, 7.063, 23.847], [0.99, 5.699, 22.377], [6.064, 7.067, 19.634], [0.987, 4.26, 23.906], [1.076, 3.129, 19.864], [4.492, 3.007, 19.271], [4.521, 5.82, 20.301], [4.49, 4.254, 23.901], [1.095, 4.388, 18.232], [0.948, 5.788, 20.281], [9.747, 1.862, 21.896], [2.742, 8.358, 23.48], [4.231, 8.136, 19.317], [6.626, 8.753, 18.648], [6.22, 0.832, 18.244], [1.261, 8.197, 19.405], [7.989, 4.255, 23.902], [8.052, 6.203, 20.104], [9.743, 9.832, 22.093], [7.888, 0.134, 16.17], [8.344, 4.747, 16.173], [6.24, 4.579, 22.088], [2.812, 6.832, 19.785], [7.999, 0.738, 20.158], [4.492, 7.061, 23.846], [2.74, 7.109, 21.893], [9.752, 7.112, 21.894], [9.987, 6.022, 18.1], [7.99, 5.694, 22.375], [2.569, 0.356, 18.233], [2.738, 4.582, 22.091], [7.991, 0.444, 22.38], [4.493, 9.502, 23.905], [7.99, 9.504, 23.905], [0.993, 9.508, 23.91], [4.65, 3.122, 17.195], [7.014, 5.263, 13.218], [4.304, 9.18, 15.931], [2.458, 5.048, 11.406], [2.492, 2.904, 17.701], [0.034, 1.396, 15.436], [9.297, 6.673, 13.089], [5.38, 6.651, 12.528], [3.663, 10.433, 12.66], [7.954, 6.407, 14.815], [7.975, 3.358, 19.893], [5.981, 0.464, 14.658], [7.122, 2.395, 14.59], [0.705, 7.157, 16.529], [9.447, 7.87, 15.613], [0.968, 9.44, 16.651], [4.616, 9.867, 18.172], [2.134, 0.903, 15.942], [10.092, 9.795, 14.737], [8.771, 2.398, 16.109], [2.89, 6.81, 15.514]]}, "structure_after_r2SCAN": {"cell_angstrom": [10.5, 10.5, 29.0], "elements": "Si Si Si O O Si O Si O O O O O Si O Si O Si O O O Si O O Si O O O O O Si Si Si O Si Si O Si O O O O Si O Si O O O O O Si Si O O O Si Si O O O Si O O Si O O O O O O O O O O Hf O Hf Hf Hf O O Hf O O O O O O Hf Hf O Hf Hf O O Hf Hf O O Hf Hf Hf O O O Hf O Hf O Hf Hf O O O O O Hf O O Hf O O O O O O O O O O Hf O O O O O Hf O O Hf O O O Hf O O O O O O Tb O Tb O Tb O Tb O O Tb Tb Tb Tb O", "tags": "01111111100001010101110111110010001100111110011111000000000100001001011121112222112112211221212212122121211122121112112211112121121122212122222111111111111111111111", "positions_angstrom": [[6.223, 4.49, 6.459], [5.701, 4.447, 9.378], [8.166, 2.793, 10.344], [2.913, 2.404, 12.112], [9.262, 9.077, 12.244], [2.57, 5.353, 9.68], [1.24, 4.772, 8.995], [10.16, 7.612, 12.373], [0.184, 7.378, 10.829], [4.187, 0.811, 5.808], [7.568, 8.087, 5.91], [6.368, 3.982, 7.987], [7.666, 4.291, 5.711], [4.046, 7.873, 14.819], [9.73, 7.758, 7.391], [4.053, 1.219, 11.89], [4.166, 2.169, 8.002], [2.779, 5.166, 15.209], [9.373, 4.705, 7.645], [8.244, 2.532, 11.914], [5.405, 1.695, 12.633], [2.372, 9.277, 12.784], [4.89, 8.663, 6.263], [0.896, 8.057, 13.371], [7.648, 9.171, 11.815], [6.318, 5.809, 9.954], [7.447, 7.798, 10.945], [7.179, 10.338, 10.772], [3.679, 10.112, 8.102], [10.27, 10.38, 7.119], [7.496, 0.169, 9.213], [9.988, 9.17, 8.132], [6.169, 7.696, 6.719], [6.127, 0.39, 8.284], [6.238, 7.437, 9.876], [3.123, 4.0, 12.319], [9.416, 6.224, 5.361], [9.2, 7.764, 5.856], [9.478, 3.668, 9.951], [4.704, 4.308, 12.204], [1.556, 10.341, 13.705], [2.06, 9.091, 11.185], [1.439, 8.128, 10.051], [8.571, 9.499, 8.81], [10.389, 3.931, 8.658], [4.922, 7.849, 10.65], [8.233, 1.606, 9.25], [6.545, 3.379, 10.361], [2.457, 6.967, 9.508], [6.884, 9.352, 13.2], [9.216, 4.729, 6.015], [3.746, 9.859, 6.482], [6.428, 7.874, 8.342], [5.076, 3.48, 5.853], [2.205, 9.547, 5.941], [0.645, 10.102, 5.785], [0.906, 2.618, 6.116], [0.977, 9.071, 8.753], [0.717, 1.18, 5.313], [4.068, 4.726, 9.263], [3.995, 2.358, 6.382], [5.842, 6.102, 6.42], [2.51, 2.918, 5.99], [4.596, 0.791, 8.765], [4.337, 1.021, 10.312], [0.59, 2.769, 7.736], [10.373, 3.712, 5.439], [3.44, 8.06, 13.296], [10.183, 8.895, 5.09], [5.406, 7.072, 14.534], [4.394, 1.515, 15.747], [2.557, 4.67, 13.673], [9.848, 4.409, 21.596], [1.306, 4.879, 15.823], [8.026, 4.714, 17.842], [9.767, 3.382, 17.678], [1.099, 0.274, 21.889], [6.348, 8.182, 22.986], [2.844, 2.936, 22.988], [6.348, 9.656, 21.597], [6.583, 3.295, 17.451], [9.778, 2.047, 19.324], [6.348, 1.684, 21.404], [1.017, 0.467, 19.786], [2.886, 5.376, 17.852], [4.596, 1.639, 23.361], [1.098, 1.644, 23.362], [4.198, 4.546, 15.589], [6.381, 2.034, 19.285], [9.848, 2.938, 22.989], [2.849, 9.659, 21.603], [10.038, 7.018, 19.284], [6.345, 2.935, 22.988], [9.841, 0.764, 17.729], [1.098, 6.892, 23.362], [9.851, 8.187, 22.99], [6.605, 3.393, 12.742], [2.848, 1.686, 21.403], [4.526, 0.49, 19.758], [4.598, 0.272, 21.888], [4.596, 5.521, 21.882], [8.051, 10.104, 17.732], [6.351, 6.933, 21.399], [6.574, 6.06, 17.507], [8.094, 1.64, 23.36], [0.787, 9.734, 18.136], [9.468, 8.774, 18.536], [2.771, 1.721, 19.215], [8.099, 6.89, 23.355], [1.097, 5.526, 21.886], [6.169, 7.004, 19.152], [1.094, 4.086, 23.415], [1.137, 2.984, 19.439], [4.491, 2.853, 18.924], [4.704, 5.705, 19.844], [4.596, 4.081, 23.41], [1.149, 4.371, 17.884], [1.053, 5.618, 19.751], [9.854, 1.689, 21.405], [2.849, 8.185, 22.988], [4.335, 7.953, 18.751], [6.722, 8.719, 18.229], [6.366, 0.78, 17.719], [1.41, 8.048, 18.986], [8.096, 4.082, 23.411], [8.169, 6.043, 19.604], [9.85, 9.659, 21.602], [8.02, 0.255, 15.724], [8.422, 4.767, 15.848], [6.347, 4.406, 21.596], [2.955, 6.65, 19.298], [8.081, 0.596, 19.663], [4.599, 6.888, 23.355], [2.847, 6.936, 21.402], [9.859, 6.938, 21.402], [10.153, 6.038, 17.567], [8.097, 5.521, 21.884], [2.595, 0.206, 17.764], [2.845, 4.409, 21.6], [8.098, 0.271, 21.889], [4.6, 9.329, 23.413], [8.097, 9.331, 23.414], [1.1, 9.335, 23.418], [4.587, 3.128, 16.863], [6.871, 5.336, 13.006], [4.259, 9.259, 15.603], [2.423, 4.975, 11.241], [2.487, 2.749, 17.255], [0.089, 1.508, 15.064], [9.392, 6.533, 13.257], [5.11, 6.526, 12.367], [3.715, 10.36, 12.636], [7.616, 6.472, 14.75], [8.057, 3.214, 19.52], [6.024, 0.505, 14.505], [7.023, 2.526, 14.455], [0.346, 7.077, 15.485], [8.936, 8.13, 15.455], [0.878, 9.282, 16.151], [4.7, 9.832, 17.811], [2.142, 0.88, 15.573], [9.842, 9.974, 14.464], [8.847, 2.475, 15.765], [2.881, 6.831, 15.404]]}, "notes_on_the_results": {"known_limit": "Where our DFT code holds a lanthanide's 4f shell in the core, it uses pslibrary's PAW files with an added f projector. That projector was set by agreement with VASP, so a repeat in VASP isn't wholly independent. "}, "run_times": ["melt and quench of 2 cells with the learned potential PET-MAD, 64 runs (164 atoms): 2,140 to 5,360 s each on 4 vCPUs (AMD EPYC, Intel Xeon).", "r²SCAN relaxation in our DFT code, 128 runs (164 atoms): 125 to 1,209 s each on 16 vCPUs (AMD EPYC, Intel Xeon).", "HSE06 single point in our DFT code, 4 runs (164 atoms): 485 to 1,834 s each on 16 vCPUs (AMD EPYC, Intel Xeon)."]}